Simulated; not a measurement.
{"formula": "SrMg2Sn4", "space_group": "C2/c", "property": "plasma frequency and Fermi velocity", "method": {"name": "r²SCAN", "program": "The DFT code and BoltzTraP2 26.3.1", "known_error": "In our tests on 28 metals, its plasma frequencies missed the measured ones by 13% in the median and were mostly too high, most of all in the magnets Fe and FeSn, at 1.7 and 2.6 times the measured."}, "notes": ["BoltzTraP2 interpolated the bands from 1171 irreducible k-points. The sums over the Fermi surface are at 300 K, without spin–orbit coupling. The plasma frequency is Drude's, unscreened. All electrons are taken to have one mean free path λ, which isn't calculated. Correlations that make electrons heavier are left out.", "The remaining notes are on the crystal's structure and ground state.", "r²SCAN puts grey tin, the reference for Sn, about 0.1 eV per atom too far below white tin, the metal (against the real difference in Mehl et al., arXiv:2010.07168). So a metal's formation energy can be about 0.1 eV too high for each Sn atom, as our fit to measured intermetallics also finds, with a wide scatter. That changes its energy above the hull only where elemental Sn is a competing phase."], "values": {"plasma_frequency_eV": 3.08, "rms_fermi_velocity_1e5_m_per_s": 4.97, "resistivity_times_mean_free_path_1e-16_ohm_m2": 28.3, "lowest_plasma_frequency_eV": 2.5, "highest_plasma_frequency_eV": 3.73, "resistivity_times_mean_free_path_along_best_axis_1e-16_ohm_m2": 20.4, "resistivity_times_mean_free_path_along_worst_axis_1e-16_ohm_m2": 38.9}, "structure": {"cell": {"a": 17.158, "b": 6.515, "c": 6.889, "beta": 93.15}, "sites": [["Sr", "4e", 0, 0.212, 0.25], ["Mg", "8f", 0.1969, 0.3731, 0.1783], ["Sn", "8f", 0.086, 0.3007, 0.8012], ["Sn", "8f", 0.1673, 0.0678, 0.498]], "relaxed_in": "r²SCAN", "starting_structure": "a calculated one, made by putting other elements into a structure from the Materials Project or the Crystallography Open Database and relaxing it with the learned potential PET-OMat"}, "ground_state": {"method": "r²SCAN", "program": "dft", "energy_above_hull_meV_per_atom": 90, "magnetic_order": "none"}, "notes_on_the_results": {"notes": ["The plasma frequency is 3.73 eV at 9° from the normal to the ab plane, 2.90 along b and 2.50 at 9° from a, with a root mean square of 3.08. On their own k-mesh, these sums have 0.41 states per eV and atom at the Fermi level.", "The resistivity times λ is 20.4 × 10⁻¹⁶ Ω m² at 8° from the normal to the ab plane, 31.9 along b and 38.9 at 8° from a, with a harmonic mean of 28.3."]}, "run_times": {"this_property": ["r²SCAN single point with band energies, 7 runs (14 atoms, 120 k-points): from 16 s (bands at 57 k-points) to 57 s (bands at 1,171 k-points) on 16 vCPUs (AMD EPYC), summing to 3.8 min.", "BoltzTraP2, band interpolation and Boltzmann transport, 4 runs (14 atoms, 5 bands): from 3 s (57 irreducible k-points) to 7 s (1,171 irreducible k-points) on 4 vCPUs, summing to 17 s.", "Together these used 62 vCPU-minutes."]}}